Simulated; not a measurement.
{"formula": "Tb6FeSb2", "space_group": "P-62m", "property": "electric field gradients and quadrupole couplings", "method": {"name": "r²SCAN+rVV10", "program": "our DFT code", "known_error": "In our tests on 74 crystals, none a known magnet or with a U, 83 quadrupole couplings lay typically 10% from the measured ones, but small ones can be far off, and in four salts with nearly degenerate d orbitals Fe's Mössbauer splittings were mostly 1.6 to 3 times too large."}, "notes": ["The gradients are for atoms at rest. Vzz is the tensor's principal value of largest size. A coupling is the size of eQVzz/h, for the isotope's tabulated quadrupole moment Q (Stone, IAEA, INDC(NDS)-0833, 2021). A site's number counts its element's sites in the structure's order.", "Spin–orbit coupling is left out, which can move the gradients at and beside Sb. In our tests it moved some heavy elements' by next to nothing, and Bi's in Bi₂Se₃ by over half.", "The gradients are those of the magnetic state, whose order, uneven filling of the orbitals or slight distortion can give a site a gradient or an asymmetry that the structure's symmetry forbids. Where it makes a site's atoms differ, the largest is given. An NQR line leaves out the hyperfine field of that order, which would split it.", "In our tests on five metals of lanthanides with 4f in the core, each relaxed in both codes, our DFT code's and VASP's gradients at atoms other than the lanthanide and Pt differed by up to a quarter, and small ones and their asymmetries by more.", "Any hyperfine field from the 4f moments of Tb is left out.", "The remaining notes are on the crystal's structure and ground state.", "Tb is calculated as trivalent, with its 4f electrons held in the core, so their moment and levels are left out. Its PAW file is pslibrary's, regenerated with an added f projector that was set by agreement with VASP.", "r²SCAN puts the magnetic metals Cr, Fe and Co too low in energy beside many of their compounds, so one that has been made can seem unstable, most of all where that element is among its competing phases.", "The ground state's values with spin–orbit coupling are our DFT code's without it, plus the changes that VASP finds in r²SCAN, since our DFT code can't add it with our PAW files that hold 4f electrons in the core.", "r²SCAN+rVV10 can give a metal moments that are too large, or that the real one lacks, and can choose the wrong order."], "caution": "Some of these results are doubtful; see the notes after them.", "values": {"sites": {"Tb1": {"Vzz_1e21_V_per_m2": null}, "Tb2": {"Vzz_1e21_V_per_m2": null}, "Fe": {"Vzz_1e21_V_per_m2": -1.19, "asymmetry": 0.0}, "Sb": {"Vzz_1e21_V_per_m2": -2.01, "asymmetry": 0.0, "Vzz_axis": "along c", "isotope": "121Sb", "quadrupole_coupling_size_MHz": 26.4, "highest_NQR_line_MHz": 7.92}}}, "structure": {"cell": {"a": 8.222, "c": 4.146}, "sites": [["Tb", "3f", 0.405, 0, 0], ["Tb", "3g", 0.7622, 0, 0.5], ["Fe", "1a", 0, 0, 0], ["Sb", "2d", "1/3", "2/3", 0.5]], "relaxed_in": "r²SCAN+rVV10", "starting_structure": "a calculated one from the Materials Project"}, "ground_state": {"method": "r²SCAN+rVV10", "program": "our DFT code", "energy_above_hull_meV_per_atom": 26, "magnetic_order_without_4f_moments": "ferrimagnetic", "kind_of_order_is_decided_in_this_method": false}, "notes_on_the_results": {"notes": ["In 10²¹ V/m², Vzz comes out as −2.61 (asymmetry 0.39) at Tb1 and +4.73 (asymmetry 0.03) at Tb2. That isn't given as a value, since the 4f electrons are frozen as a round shell, which leaves out their own gradient.", "By Löwdin's projections, Sb's p orbital along the axis of Vzz holds 1.31 electrons, and the two across it 1.29 each on average. These counts move charge from anions to cations, so they compare only between sites with like neighbours, and to about 0.03 electron. In our tests an imbalance of under 0.2 electron followed the gradient poorly.", "At Fe, a coarser mesh of k-points may change the gradient by up to a quarter, or by 0.04 × 10²¹ V/m² where it is small.", "The remaining notes are on the crystal's structure and ground state.", "The magnetic order is undecided, since the lowest states are too close to rank with confidence."]}, "run_times": {"this_property": ["Our DFT code, r²SCAN+rVV10 single point with electric field gradients, 2 runs (9 atoms, spin-polarised): 93 s (2,000 k-points) and 2.1 min (960 k-points) on 16 vCPUs.", "Our DFT code, r²SCAN+rVV10 single point (9 atoms, 576 k-points, spin-polarised): 70 s on 16 vCPUs (AMD EPYC).", "Together these used 78 vCPU-minutes."]}}